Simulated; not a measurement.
{"formula": "C12H11N3O", "space_group": "P2_1", "property": "Bader charges", "method": {"name": "r²SCAN+rVV10, with Bader's analysis of the density", "program": "our DFT code", "known_error": "In our tests on over 100 crystals, our DFT code's and VASP's mean charges of an element differed by 0.01 e in the median, and by about 0.3 e at most, in perchlorates, where our DFT code's match a calculation with all the electrons."}, "notes": ["Sites are numbered by element in the order of the structure's list, and are given only where an element's atoms differ by 0.05 e or more.", "A Bader charge is not an oxidation state: in a salt it's usually smaller, and in an alloy it also counts how the atoms share the space.", "Our own script averages the atoms' charges, and gives any maximum of the density on a bond between two like atoms of a non-metal or metalloid to those atoms.", "The remaining notes are on the crystal's structure and ground state.", "In a crystal of molecules, the gap in r²SCAN+rVV10 was typically 35 to 45% narrower than by G₀W₀ in our tests."], "structure": {"cell": {"a": 8.795, "b": 6.069, "c": 10.172, "beta": 115.34}, "sites": [["C", "2a", 0.1105, 0, 0.1814], ["C", "2a", 0.1209, 0.7905, 0.1297], ["C", "2a", 0.1437, 0.7536, 0.6616], ["C", "2a", 0.1771, 0.5912, 0.5793], ["C", "2a", 0.2122, 0.9642, 0.6718], ["C", "2a", 0.2326, 0.159, 0.2], ["C", "2a", 0.2541, 0.7396, 0.0975], ["C", "2a", 0.2747, 0.6426, 0.5067], ["C", "2a", 0.3145, 0.0112, 0.6023], ["C", "2a", 0.345, 0.8514, 0.5185], ["C", "2a", 0.3652, 0.1083, 0.1671], ["C", "2a", 0.3789, 0.897, 0.1157], ["H", "2a", 0.0262, 0.6687, 0.1184], ["H", "2a", 0.1218, 0.4292, 0.5679], ["H", "2a", 0.1809, 0.0899, 0.7317], ["H", "2a", 0.222, 0.3208, 0.2397], ["H", "2a", 0.264, 0.5761, 0.0586], ["H", "2a", 0.2944, 0.5181, 0.4392], ["H", "2a", 0.3679, 0.1748, 0.6119], ["H", "2a", 0.38, 0.4271, 0.8665], ["H", "2a", 0.4204, 0.8901, 0.4606], ["H", "2a", 0.4607, 0.231, 0.1815], ["H", "2a", 0.4767, 0.1868, 0.9371], ["O", "2a", 0.1386, 0.3984, 0.8138], ["N", "2a", 0.0232, 0.7262, 0.7167], ["N", "2a", 0.0251, 0.5437, 0.7801], ["N", "2a", 0.4916, 0.348, 0.9199]], "relaxed_in": "r²SCAN+rVV10", "starting_structure": "a measured one from the Crystallography Open Database"}, "values": {"mean_charges_e": {"C": 0.07, "H": 0.14, "O": -0.6, "N": -0.62}, "charges_of_unlike_sites_e": {"C1": 0.29, "C2": 0.0, "C3": 0.36, "C4": -0.03, "C5": -0.04, "C6": 0.0, "C7": -0.03, "C8": -0.03, "C9": -0.04, "C10": -0.04, "C11": -0.02, "C12": 0.47, "H1": 0.11, "H2": 0.08, "H3": 0.11, "H4": 0.09, "H5": 0.07, "H6": 0.04, "H7": 0.05, "H8": 0.47, "H9": 0.05, "H10": 0.07, "H11": 0.43, "N1": -0.55, "N2": -0.05, "N3": -1.27}, "mean_basin_volumes_Å3": {"C": 10.7, "H": 5.7, "O": 14.8, "N": 12.8}}, "ground_state": {"method": "r²SCAN+rVV10", "program": "our DFT code", "energy_above_hull_meV_per_atom": 280, "magnetic_order": "none"}, "notes_on_the_results": {"notes": ["The remaining notes are on the crystal's structure and ground state.", "Its volume ends 8% smaller than in the measured structure from which it began. The calculation leaves out thermal and zero-point expansion."]}, "run_times": {"this_property": ["Our DFT code, r²SCAN+rVV10 single point with Bader charges (54 atoms, 72 k-points): 32 s on 16 vCPUs (AMD EPYC)."]}}